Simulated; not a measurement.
{"material": "amorphous SiO₂/largely crystalline HfO₂ with an oxide layer of Tl", "family": "dipole layers between amorphous silica and largely crystalline hafnia", "design": {"dopant": "Tl", "codopant": null, "share": 50}, "added_cations_1e14_per_cm2": {"Tl": 7.26}, "method": "Learned potentials made this structure. NEP89 quenched the two films, and PET-MAD relaxed them, and then, with every mass set to 25 u, melted the middle of the stack at 5000 K, held it at 3200 K for 4.5 ps, cooled it to 1400 K in 9 ps and then to 100 K, and relaxed it. r²SCAN at 500 eV (PAW, Γ point, dipole correction) then relaxed it for up to 12 steps, towards 0.12 eV/Å. Atoms tagged 0 stayed where the potentials put them, and those tagged 2 moved as one body. The undoped stacks' and crystalline oxides' values were calculated beforehand in the DFT code, with the same PAW files. A threshold shift is the vacuum step of a blank, which is the same stack with a layer of HfO₂, less this stack's.", "check_against_measurements": "This method missed its check: for six elements, differences between mean shifts were 0.32 V off, where 0.25 was allowed and predicting no change gives 0.44. That supports a large change's direction, and not its size. The other quantities are unchecked. No measured shift was compared for Tl.", "limits": "There is no silicon channel, gate metal or fixed charge, and the layer was put at the interface by hand. The potentials have no explicit long-range electrostatics. PET-MAD's energies favour large dipoles more than r²SCAN's do, so it probably exaggerates differences between layers. The slab's free faces can set its gap. The melt's height is fixed by an assumed volume for each oxide, which the added thickness mostly repeats.", "note": "This is one small glass. Its step scatters from glass to glass by 0.6 to 1.2 V, depending on the layer, so only the mean of many is a prediction. A state's shares are as the DFT code divides it among the atoms, and another division would give other shares.", "zero_of_the_shifts": "The blank only adds HfO₂ to HfO₂, which should shift nothing, yet its vacuum step lies 0.26 ± 0.05 V from that of the stack with no layer, for an unknown cause. So the zero of these shifts is unsure by about that much, and those from the blank were mostly more negative than the measured ones.", "threshold_shift_of_all_cells_V": {"mean": -1.111, "standard_error": 0.082, "cells": 122, "mean_from_the_stack_with_no_layer": -0.859}, "r2SCAN": {"vacuum_step_hafnia_less_silica_eV": -0.709, "slab_gap_eV": 3.01, "highest_filled_state_shares": {"Si": 0.01, "O": 0.63, "Hf": 0.03, "Tl": 0.33}, "lowest_empty_state_shares": {"Si": 0.01, "O": 0.26, "Hf": 0.04, "Tl": 0.7}, "threshold_shift_V": -0.771, "largest_force_left_eV_per_angstrom": 0.118, "dopants": {"Tl": {"effective_coordination_number": 3.05, "oxygen_bond_angstrom": 2.589, "share_of_its_oxygens_on_Si": 0.5, "share_of_its_oxygens_on_Hf": 0.5}}, "Si_O_Si_bridges": 46, "oxygens_on_one_Si": 4, "O_O_bonds": 0}, "structure_from_the_learned_potentials": {"cell_angstrom": [10.5, 10.5, 29.0], "elements": "Si O Si O O O O O O Si O O Si O O O Si O O O Si O O O Si O O O O O Si O Si Si Si Si Si Si O O O O O Si Si O O O Si O O Si O Si Si O O Si O Si O O O O Si O O O O O Si O O Hf O O O O O O O O Hf Hf O Hf O O Hf O O O O O O O O O Hf Hf Hf Hf Hf Hf Hf O Hf O O O O O Hf Hf Hf Hf O O O Hf O O O Hf O O O Hf O O O O O Hf Hf O O O O Hf O Hf O O O Tl Tl Tl Tl Tl O Tl Tl O Tl O", "tags": "001010011000010001111111000001010000111000110110110101100110010001101110211221221112112121212112221212111221111211212211222211222212122112121221111111111111", "positions_angstrom": [[4.132, 8.754, 5.827], [2.688, 8.373, 5.125], [9.593, 9.807, 11.522], [7.721, 10.191, 6.188], [8.396, 8.786, 12.094], [3.812, 10.216, 6.434], [1.936, 1.716, 5.945], [3.974, 2.963, 10.052], [4.275, 9.948, 13.388], [5.612, 3.394, 6.538], [0.353, 2.418, 8.035], [10.269, 0.332, 6.541], [8.254, 7.881, 8.362], [9.054, 2.822, 10.198], [8.756, 3.938, 7.797], [3.432, 5.638, 8.245], [9.342, 2.672, 8.628], [1.577, 1.736, 10.544], [2.834, 8.323, 11.73], [6.49, 1.96, 10.126], [4.238, 7.807, 11.038], [6.074, 4.56, 10.436], [7.665, 2.326, 12.371], [1.502, 6.669, 10.087], [0.407, 1.832, 6.496], [3.043, 1.366, 8.214], [9.001, 9.326, 8.345], [4.945, 4.82, 6.115], [0.233, 7.231, 5.446], [0.226, 8.828, 10.872], [9.237, 6.753, 5.885], [3.782, 7.775, 9.488], [8.638, 3.799, 6.17], [2.546, 6.866, 8.87], [3.883, 5.871, 6.69], [1.753, 7.31, 5.972], [1.317, 7.69, 11.409], [6.364, 2.762, 13.318], [3.849, 0.546, 10.863], [9.83, 2.774, 5.669], [2.514, 5.866, 5.795], [5.71, 3.415, 8.143], [0.352, 2.887, 12.749], [1.089, 1.615, 12.14], [7.04, 8.724, 5.969], [6.98, 2.759, 14.774], [0.021, 0.321, 12.42], [8.46, 1.379, 8.15], [5.535, 3.215, 9.705], [8.593, 0.34, 10.732], [4.424, 7.41, 6.715], [7.269, 7.892, 11.305], [5.634, 8.903, 5.164], [5.848, 5.396, 11.795], [7.924, 1.812, 10.863], [9.16, 6.843, 7.508], [8.917, 5.226, 5.457], [3.073, 1.603, 9.858], [7.9, 7.472, 9.866], [3.354, 1.25, 6.646], [6.888, 8.104, 7.49], [0.854, 6.918, 12.706], [7.098, 3.296, 5.873], [4.581, 2.198, 6.134], [8.854, 0.055, 7.3], [2.467, 1.29, 12.956], [4.493, 6.287, 11.659], [1.863, 7.658, 7.592], [7.062, 6.465, 12.08], [5.741, 8.508, 11.173], [3.959, 0.739, 12.523], [8.114, 7.74, 5.222], [9.172, 1.554, 23.821], [7.108, 5.025, 18.258], [2.905, 5.345, 16.744], [6.363, 1.552, 23.871], [9.173, 5.056, 23.818], [2.84, 10.358, 18.205], [1.433, 3.303, 22.059], [3.929, 8.553, 23.822], [4.176, 7.19, 14.776], [0.474, 3.194, 17.964], [4.564, 6.615, 16.573], [10.468, 10.301, 23.448], [8.142, 1.536, 20.203], [4.205, 3.081, 19.759], [3.924, 1.559, 23.817], [8.109, 5.061, 20.169], [7.801, 1.554, 22.348], [5.241, 1.375, 19.55], [3.964, 6.802, 21.862], [2.926, 3.027, 18.255], [9.179, 8.555, 23.822], [8.335, 3.487, 17.963], [8.313, 6.843, 18.158], [3.92, 5.056, 23.822], [6.362, 5.052, 23.872], [3.958, 3.31, 21.862], [1.536, 8.638, 18.539], [5.218, 6.803, 23.448], [9.258, 10.324, 19.693], [2.552, 5.054, 22.346], [9.417, 3.238, 19.64], [4.103, 7.018, 19.778], [9.637, 6.712, 19.73], [6.684, 3.304, 22.058], [10.47, 6.803, 23.443], [0.711, 6.787, 18.183], [5.804, 8.316, 16.84], [0.316, 10.272, 17.97], [0.164, 4.938, 19.833], [9.21, 3.302, 21.864], [1.721, 4.835, 18.257], [4.087, 10.357, 19.788], [7.8, 5.054, 22.348], [6.883, 8.336, 18.508], [9.212, 10.302, 21.864], [1.114, 5.054, 23.869], [8.066, 9.937, 18.059], [1.511, 1.494, 18.542], [1.113, 1.552, 23.875], [6.37, 8.555, 23.873], [6.687, 10.302, 22.056], [5.213, 3.304, 23.446], [8.055, 8.545, 20.264], [5.72, 6.509, 18.819], [6.688, 6.805, 22.061], [5.22, 10.302, 23.446], [1.437, 10.304, 22.06], [3.963, 10.3, 21.865], [2.717, 8.58, 20.254], [9.213, 6.805, 21.862], [0.056, 8.584, 19.915], [2.556, 8.554, 22.348], [2.549, 1.554, 22.348], [0.087, 1.495, 19.903], [3.3, 7.559, 18.028], [1.439, 6.805, 22.054], [3.045, 5.158, 19.945], [10.464, 3.302, 23.448], [5.323, 8.793, 19.771], [7.805, 8.554, 22.349], [1.12, 8.552, 23.871], [5.896, 4.343, 13.018], [6.199, 5.395, 16.442], [2.639, 5.265, 13.945], [6.562, 1.631, 17.231], [6.159, 8.901, 14.451], [9.358, 9.147, 16.102], [9.58, 2.094, 14.767], [2.713, 1.48, 20.272], [9.893, 5.006, 11.83], [7.882, 5.175, 14.88], [5.083, 1.884, 12.878], [2.446, 8.914, 14.546], [5.677, 3.911, 18.918]]}, "structure_after_r2SCAN": {"cell_angstrom": [10.5, 10.5, 29.0], "elements": "Si O Si O O O O O O Si O O Si O O O Si O O O Si O O O Si O O O O O Si O Si Si Si Si Si Si O O O O O Si Si O O O Si O O Si O Si Si O O Si O Si O O O O Si O O O O O Si O O Hf O O O O O O O O Hf Hf O Hf O O Hf O O O O O O O O O Hf Hf Hf Hf Hf Hf Hf O Hf O O O O O Hf Hf Hf Hf O O O Hf O O O Hf O O O Hf O O O O O Hf Hf O O O O Hf O Hf O O O Tl Tl Tl Tl Tl O Tl Tl O Tl O", "tags": "001010011000010001111111000001010000111000110110110101100110010001101110211221221112112121212112221212111221111211212211222211222212122112121221111111111111", "positions_angstrom": [[4.132, 8.754, 5.827], [2.688, 8.373, 5.125], [9.591, 9.768, 11.517], [7.721, 10.191, 6.188], [8.384, 8.761, 12.087], [3.812, 10.216, 6.434], [1.936, 1.716, 5.945], [3.986, 2.928, 10.065], [4.278, 9.881, 13.359], [5.612, 3.394, 6.538], [0.353, 2.418, 8.035], [10.269, 0.332, 6.541], [8.254, 7.881, 8.362], [9.056, 2.814, 10.198], [8.756, 3.938, 7.797], [3.432, 5.638, 8.245], [9.342, 2.672, 8.628], [1.584, 1.695, 10.542], [2.813, 8.285, 11.717], [6.504, 1.938, 10.104], [4.225, 7.777, 11.041], [6.082, 4.538, 10.432], [7.652, 2.303, 12.364], [1.5, 6.636, 10.074], [0.407, 1.832, 6.496], [3.043, 1.366, 8.214], [9.001, 9.326, 8.345], [4.945, 4.82, 6.115], [0.233, 7.231, 5.446], [0.205, 8.772, 10.86], [9.237, 6.753, 5.885], [3.781, 7.77, 9.485], [8.638, 3.799, 6.17], [2.546, 6.866, 8.87], [3.883, 5.871, 6.69], [1.753, 7.31, 5.972], [1.303, 7.641, 11.405], [6.338, 2.724, 13.307], [3.854, 0.496, 10.84], [9.83, 2.774, 5.669], [2.514, 5.866, 5.795], [5.71, 3.415, 8.143], [0.353, 2.832, 12.747], [1.097, 1.568, 12.141], [7.04, 8.724, 5.969], [6.933, 2.702, 14.771], [0.036, 0.268, 12.409], [8.46, 1.379, 8.15], [5.542, 3.194, 9.705], [8.602, 0.325, 10.737], [4.424, 7.41, 6.715], [7.257, 7.862, 11.306], [5.634, 8.903, 5.164], [5.836, 5.369, 11.794], [7.931, 1.796, 10.858], [9.16, 6.843, 7.508], [8.917, 5.226, 5.457], [3.079, 1.574, 9.863], [7.893, 7.464, 9.86], [3.354, 1.25, 6.646], [6.888, 8.104, 7.49], [0.843, 6.868, 12.698], [7.098, 3.296, 5.873], [4.581, 2.198, 6.134], [8.854, 0.055, 7.3], [2.477, 1.233, 12.943], [4.481, 6.255, 11.646], [1.863, 7.658, 7.592], [7.055, 6.431, 12.071], [5.731, 8.473, 11.164], [3.962, 0.68, 12.504], [8.114, 7.74, 5.222], [9.093, 1.539, 23.854], [7.021, 5.01, 18.31], [2.806, 5.322, 16.754], [6.284, 1.537, 23.904], [9.094, 5.042, 23.852], [2.754, 10.335, 18.24], [1.354, 3.288, 22.093], [3.849, 8.538, 23.855], [4.109, 7.144, 14.801], [0.387, 3.192, 18.013], [4.48, 6.589, 16.615], [10.388, 10.286, 23.481], [8.063, 1.519, 20.221], [4.107, 3.069, 19.795], [3.844, 1.544, 23.85], [8.027, 5.052, 20.197], [7.721, 1.539, 22.381], [5.142, 1.366, 19.571], [3.885, 6.787, 21.895], [2.838, 3.012, 18.284], [9.1, 8.54, 23.855], [8.243, 3.475, 17.993], [8.225, 6.83, 18.186], [3.841, 5.042, 23.856], [6.283, 5.037, 23.906], [3.879, 3.295, 21.895], [1.449, 8.62, 18.588], [5.138, 6.788, 23.481], [9.172, 10.314, 19.726], [2.473, 5.04, 22.379], [9.336, 3.226, 19.672], [4.02, 7.009, 19.815], [9.548, 6.704, 19.765], [6.604, 3.289, 22.092], [10.391, 6.788, 23.477], [0.62, 6.774, 18.224], [5.705, 8.299, 16.867], [0.219, 10.254, 18.022], [0.083, 4.931, 19.878], [9.13, 3.287, 21.898], [1.642, 4.822, 18.307], [3.998, 10.347, 19.824], [7.721, 5.039, 22.381], [6.792, 8.323, 18.54], [9.133, 10.287, 21.897], [1.034, 5.039, 23.902], [7.976, 9.922, 18.084], [1.425, 1.48, 18.574], [1.034, 1.537, 23.908], [6.29, 8.54, 23.907], [6.607, 10.288, 22.089], [5.133, 3.289, 23.479], [7.975, 8.525, 20.284], [5.632, 6.494, 18.852], [6.609, 6.79, 22.094], [5.141, 10.287, 23.479], [1.357, 10.289, 22.093], [3.884, 10.285, 21.898], [2.636, 8.562, 20.286], [9.134, 6.79, 21.895], [-0.02, 8.57, 19.965], [2.476, 8.54, 22.381], [2.47, 1.539, 22.382], [0.008, 1.486, 19.938], [3.208, 7.522, 18.062], [1.36, 6.79, 22.087], [2.966, 5.142, 19.975], [10.384, 3.287, 23.481], [5.233, 8.783, 19.786], [7.726, 8.539, 22.382], [1.04, 8.537, 23.904], [5.872, 4.302, 13.003], [6.12, 5.366, 16.472], [2.635, 5.142, 14.058], [6.478, 1.604, 17.332], [6.134, 8.832, 14.505], [9.304, 9.128, 16.17], [9.464, 1.978, 14.695], [2.622, 1.463, 20.298], [9.859, 4.983, 11.899], [7.861, 5.056, 15.004], [5.08, 1.833, 12.837], [2.407, 8.882, 14.511], [5.575, 3.914, 18.964]]}, "run_times": ["melt and quench of 2 cells with the learned potential PET-MAD, 64 runs (156 atoms): 1,839 to 5,260 s each on 4 vCPUs (AMD EPYC, Intel Xeon).", "r²SCAN relaxation, 122 runs (156 atoms): 89 to 1,435 s each on 16 vCPUs (AMD EPYC, Intel Xeon).", "HSE06 single point, 4 runs (156 atoms): 441 to 870 s each on 16 vCPUs (AMD EPYC, Intel Xeon)."]}